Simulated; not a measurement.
{"material": "amorphous Si₇₈K₂₂ oxide", "family": "silicate glasses and oxynitrides", "design": {"base": "Si", "second": "K", "second_percent": 22, "third": null, "third_percent": 0, "fourth": null, "fourth_percent": 0, "nitrogen": 0}, "nominal_atomic_percent": {"K": 8.24, "O": 62.55, "Si": 29.21}, "method": "One cell of this glass, which learned potentials quenched from the melt and DFT then relaxed. One cell's values scatter about the glass's. Springs kept the hot anions from pairing. So fast a quench leaves more disorder than a real glass has, and the composition may really crystallise or unmix. VASP then calculated the cells in r²SCAN+rVV10 at one k-point, without spin. A cell counts as relaxed if no force is over 0.15 eV/Å. A learned potential proposes how the ions follow a strain or a field, and directions in which it slides are pinned. That can leave one cell's modulus a fifth too high. The moduli are Voigt's averages, an upper bound. Neighbours are counted within 1.32 times the cation's usual distance to its three nearest anions, and their means are over the cations. The mean bond length averages each kind of bond's median. The formation energy is from the elements' crystals and molecules, whose runs had their own cutoff and k-meshes, with no correction. The electrons' responses are plain r²SCAN's. The spectrum is of independent electrons on a finer mesh, with the empty bands raised by HSE06's shift. Tauc's line is fitted where α is 30,000 to 200,000 per cm, and no gap is given where it ends well below the cells' lowest transitions. The index is at 633 nm, from ε∞ in a finite field, with that spectrum's dispersion.", "check_against_measurements": {"summary": "Against measurements on dense films and bulk glasses of oxides and oxynitrides, this method's mean error, and its root-mean-square error in a change, were: density 1% low and 5% (45 cases); Young's modulus 18% low and 21% (29 cases); index 1% high and 3% (34 cases); dielectric constant κ 3% low and 37% (76 cases); Tauc gap 13% low and 23% (31 cases, and 1 with no value). Over amorphous materials of all sorts, they were 1% high and 2% for 50 bond lengths, and 1% high and 13% for 53 coordination numbers. No formation energy or thermal conductivity was compared.", "properties": {"density": {"bar": "met", "least_change_taken_as_resolved": "12%"}, "Young's modulus": {"bar": "missed, with an error in a change of 21% (23% among films), against a bar of 11% and 64% for predicting no change", "least_change_taken_as_resolved": "26%"}, "refractive index": {"bar": "missed, with an error in a change of 4.1% among films, against a bar of 3.5% and 19% for predicting no change", "least_change_taken_as_resolved": "7%"}, "dielectric constant κ": {"bar": "missed, with an error in a change of 37% (45% among films), against a bar of 15% and 90% for predicting no change", "least_change_taken_as_resolved": "57%"}, "Tauc gap": {"bar": "missed, with an error in a change of 23%, against a bar of 9% and 39% for predicting no change", "least_change_taken_as_resolved": "26%"}, "mean bond length": {"bar": "missed, with an error in a change of 2.7% among films, against a bar of 2% and 22% for predicting no change", "least_change_taken_as_resolved": "4%"}, "mean coordination number": {"bar": "missed, with an error in a change of 13% (15% among films), against a bar of 10% and 69% for predicting no change", "least_change_taken_as_resolved": "17%"}}}, "atoms_in_the_cell": {"K": 8, "O": 62, "Si": 29}, "density_g_per_cm3": 2.138, "youngs_modulus_gpa": 41.579, "mean_coordination": 4.432, "mean_bond_length_angstrom": 1.997, "formation_energy_ev_per_atom": -2.868, "bulk_modulus_gpa": 25.031, "shear_modulus_gpa": 16.997, "failures": [], "structure_from_the_learned_potential": {"cubic_cell_side_angstrom": 11.844, "positions_angstrom": {"K": [[6.352, 5.147, 2.97], [3.775, 2.917, 7.196], [3.065, 2.263, 2.969], [1.083, 8.929, 4.524], [6.093, 0.339, 1.564], [0.398, 4.629, 3.617], [5.939, 8.891, 8.919], [8.742, 6.701, 6.027]], "O": [[2.883, 4.653, 10.937], [9.295, 8.069, 1.05], [3.124, 9.145, 9.849], [9.437, 10.938, 6.53], [11.329, 4.299, 7.155], [4.824, 9.101, 11.776], [0.033, 8.204, 1.498], [3.388, 10.353, 5.384], [9.186, 0.757, 0.295], [9.121, 2.852, 7.331], [5.794, 9.652, 4.478], [3.766, 7.14, 7.959], [10.55, 9.377, 8.295], [7.047, 3.308, 9.189], [2.782, 1.518, 9.904], [1.519, 3.354, 8.554], [3.745, 9.007, 3.221], [7.126, 7.278, 3.903], [4.584, 5.288, 6.325], [2.098, 0.768, 6.222], [10.19, 11.032, 10.287], [8.901, 1.636, 9.652], [6.86, 10.54, 7.059], [2.601, 4.696, 1.821], [7.26, 0.248, 5.322], [11.396, 4.614, 9.75], [4.064, 6.381, 4.037], [11.389, 1.803, 6.23], [2.136, 7.362, 2.495], [4.373, 11.665, 3.303], [5.31, 1.559, 10.32], [0.317, 2.235, 10.641], [6.972, 1.3, 7.721], [10.044, 3.798, 4.943], [0.124, 10.972, 6.584], [4.563, 4.918, 8.885], [2.26, 9.231, 0.497], [4.727, 7.084, 1.668], [2.263, 6.616, 5.883], [2.925, 10.82, 7.925], [6.898, 7.707, 0.241], [5.466, 4.124, 11.183], [8.104, 10.153, 11.785], [6.421, 6.664, 7.795], [10.491, 10.377, 0.949], [4.733, 0.429, 6.636], [3.837, 1.752, 0.652], [2.724, 4.13, 4.89], [0.463, 4.35, 0.357], [9.956, 3.251, 11.552], [10.796, 8.663, 5.779], [0.818, 10.226, 9.561], [1.304, 5.95, 8.242], [1.689, 6.639, 0.066], [8.241, 9.545, 4.742], [0.658, 0.902, 8.427], [7.409, 2.516, 11.667], [10.98, 8.638, 10.869], [7.245, 9.411, 2.281], [1.627, 8.514, 7.705], [3.728, 11.323, 11.177], [4.768, 6.607, 10.925]], "Si": [[3.274, 11.499, 6.5], [2.228, 7.025, 7.459], [6.251, 2.869, 10.558], [8.069, 2.294, 8.396], [10.699, 9.888, 6.726], [7.864, 8.828, 0.916], [11.103, 9.808, 9.721], [3.866, 1.133, 11.08], [3.356, 5.51, 5.243], [11.451, 3.643, 11.049], [3.415, 9.766, 11.32], [6.349, 0.234, 6.701], [1.559, 7.868, 1.069], [10.423, 3.181, 6.318], [1.334, 1.972, 9.416], [4.369, 10.288, 4.022], [4.365, 5.086, 10.48], [8.025, 10.696, 5.825], [9.475, 11.08, 11.734], [8.906, 2.069, 11.22], [3.708, 7.434, 2.893], [0.533, 0.682, 6.828], [2.093, 9.685, 8.722], [7.058, 8.831, 3.845], [5.001, 6.044, 7.724], [0.452, 4.588, 8.393], [5.283, 7.585, 0.242], [1.985, 5.032, 0.437], [10.68, 8.784, 0.623]]}}, "structure_relaxed_by_dft": {"cubic_cell_side_angstrom": 11.807, "positions_angstrom": {"K": [[6.246, 5.08, 2.848], [3.77, 2.906, 7.174], [3.022, 2.239, 2.958], [1.102, 8.936, 4.502], [6.076, 0.268, 1.517], [0.375, 4.642, 3.589], [5.938, 8.869, 8.907], [8.745, 6.618, 5.974]], "O": [[2.855, 4.623, 10.877], [9.253, 8.031, 1.056], [3.118, 9.116, 9.832], [9.418, 10.896, 6.493], [11.282, 4.312, 7.136], [4.808, 9.094, 11.76], [0.02, 8.147, 1.492], [3.375, 10.306, 5.38], [9.164, 0.758, 0.312], [9.095, 2.857, 7.308], [5.764, 9.581, 4.488], [3.762, 7.124, 7.933], [10.529, 9.336, 8.254], [7.03, 3.316, 9.17], [2.778, 1.528, 9.874], [1.502, 3.35, 8.525], [3.724, 8.976, 3.2], [7.085, 7.211, 3.86], [4.568, 5.268, 6.302], [2.097, 0.775, 6.201], [10.147, 10.998, 10.246], [8.892, 1.655, 9.642], [6.849, 10.497, 7.038], [2.675, 4.705, 1.807], [7.246, 0.247, 5.299], [11.365, 4.618, 9.744], [4.058, 6.347, 4.024], [11.357, 1.81, 6.212], [2.116, 7.326, 2.499], [4.373, 11.63, 3.31], [5.303, 1.552, 10.276], [0.313, 2.238, 10.626], [6.97, 1.288, 7.711], [10.002, 3.796, 4.914], [0.134, 10.937, 6.555], [4.552, 4.893, 8.846], [2.236, 9.214, 0.512], [4.708, 7.061, 1.655], [2.259, 6.609, 5.858], [2.931, 10.804, 7.92], [6.871, 7.674, 0.211], [5.444, 4.124, 11.16], [8.069, 10.122, 11.751], [6.42, 6.644, 7.774], [10.461, 10.336, 0.945], [4.73, 0.426, 6.614], [3.863, 1.788, 0.656], [2.686, 4.107, 4.891], [0.481, 4.344, 0.394], [9.927, 3.264, 11.56], [10.778, 8.62, 5.736], [0.817, 10.208, 9.544], [1.295, 5.954, 8.221], [1.706, 6.622, 0.053], [8.211, 9.489, 4.715], [0.654, 0.894, 8.41], [7.381, 2.517, 11.651], [10.937, 8.601, 10.827], [7.188, 9.371, 2.271], [1.626, 8.511, 7.673], [3.693, 11.308, 11.165], [4.722, 6.599, 10.873]], "Si": [[3.269, 11.465, 6.485], [2.223, 7.019, 7.433], [6.231, 2.868, 10.535], [8.054, 2.299, 8.382], [10.677, 9.846, 6.687], [7.824, 8.79, 0.909], [11.066, 9.776, 9.683], [3.86, 1.15, 11.052], [3.338, 5.487, 5.226], [11.421, 3.649, 11.047], [3.395, 9.75, 11.302], [6.345, 0.23, 6.686], [1.55, 7.838, 1.071], [10.39, 3.187, 6.292], [1.324, 1.973, 9.396], [4.355, 10.242, 4.018], [4.339, 5.069, 10.438], [8.004, 10.647, 5.793], [9.443, 11.047, 11.698], [8.884, 2.079, 11.215], [3.693, 7.399, 2.884], [0.533, 0.685, 6.807], [2.092, 9.668, 8.706], [7.022, 8.766, 3.83], [4.996, 6.027, 7.696], [0.444, 4.593, 8.375], [5.255, 7.566, 0.229], [2.006, 5.016, 0.438], [10.638, 8.74, 0.618]]}}, "run_times": ["melt and quench on the learned potential PET-MAD-S 1.6 (with VASP's single points, to correct its pressure), 6 runs (99 atoms): 6,465 to 7,270 s each on 4 vCPUs (AMD EPYC).", "r²SCAN+rVV10 relaxation in VASP, 6 runs (99 atoms): 261 to 1,475 s each on 16 vCPUs (AMD EPYC, Intel Xeon).", "r²SCAN response to a field in VASP, 4 runs (99 atoms): 767 to 1,570 s each on 16 vCPUs (AMD EPYC, Intel Xeon).", "r²SCAN+rVV10 force constants in VASP, 4 runs (99 atoms): 610 to 938 s each on 16 vCPUs (AMD EPYC, Intel Xeon).", "r²SCAN+rVV10 elastic constants in VASP, 6 runs (99 atoms): 670 to 1,034 s each on 16 vCPUs (AMD EPYC, Intel Xeon).", "HSE06 levels in VASP, 4 runs (99 atoms): 135 to 214 s each on 16 vCPUs (AMD EPYC, Intel Xeon).", "r²SCAN optical spectrum in VASP, 4 runs (99 atoms): 458 to 959 s each on 16 vCPUs (AMD EPYC, Intel Xeon).", "r²SCAN response to a field in VASP (again, by damped steps, as the Born charges had missed their sum rule) (99 atoms): 2,000 s on 16 vCPUs (Intel Xeon)."]}